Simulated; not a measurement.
{"formula": "Mg2Pt2Ge", "space_group": "C2/c", "property": "Bader charges", "method": {"name": "r²SCAN, with Bader's analysis of the density", "program": "our DFT code", "known_error": "In our tests on over 100 crystals, our DFT code's and VASP's mean charges of an element differed by 0.01 e in the median, and by about 0.3 e at most, in perchlorates, where our DFT code's match a calculation with all the electrons."}, "notes": ["A Bader charge is not an oxidation state: in a salt it's usually smaller, and in an alloy it also counts how the atoms share the space.", "Our own script averages the atoms' charges, and gives any maximum of the density on a bond between two like atoms of a non-metal or metalloid to those atoms.", "Electrons between the atoms, as in an electride, count as an atom's unless the density has a maximum there.", "The values leave out spin–orbit coupling."], "values": {"mean_charges_e": {"Mg": 1.62, "Pt": -1.62, "Ge": -0.01}, "mean_basin_volumes_Å3": {"Mg": 6.1, "Pt": 27.8, "Ge": 19.3}}, "structure": {"cell": {"a": 9.552, "b": 5.123, "c": 7.324, "beta": 103.17}, "sites": [["Mg", "8f", 0.158, 0.1341, 0.1566], ["Pt", "8f", 0.1279, 0.3718, 0.494], ["Ge", "4e", 0, 0.6807, 0.25]], "relaxed_in": "r²SCAN", "starting_structure": "a calculated one from the Alexandria database"}, "ground_state": {"method": "r²SCAN", "program": "our DFT code", "energy_above_hull_meV_per_atom": 9, "magnetic_order": "none"}, "run_times": {"this_property": ["Our DFT code, r²SCAN single point with Bader charges (10 atoms, 576 k-points): 15 s on 16 vCPUs (AMD EPYC)."]}}